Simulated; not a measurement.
{"formula": "Ba3Au2In9", "space_group": "Immm", "property": "electric field gradients and quadrupole couplings", "method": {"name": "r²SCAN", "program": "dft", "known_error": "These runs use's own PAW data, which differ from the ground state's."}, "notes": ["The gradients are for atoms at rest. Vzz is the tensor's principal value of largest size. A coupling is the size of eQVzz/h, for the isotope's tabulated quadrupole moment Q (Stone, IAEA, INDC(NDS)-0833, 2021). A site's number counts its element's sites in the structure's order.", "Spin–orbit coupling is left out, which can move the gradients at and beside Au and In. In our tests it moved some heavy elements' by next to nothing, and Bi's in Bi₂Se₃ by over half."], "caution": "Some of these results are doubtful; see the notes after them.", "structure": {"cell": {"a": 4.947, "b": 11.158, "c": 14.301}, "sites": [["Ba", "2a", 0, 0, 0], ["Ba", "4i", 0, 0, 0.3137], ["Au", "4h", 0, 0.218, 0.5], ["In", "2d", 0.5, 0, 0.5], ["In", "8l", 0, 0.2797, 0.133], ["In", "8l", 0, 0.366, 0.3383]], "relaxed_in": "r²SCAN", "starting_structure": "a calculated one from the Alexandria database"}, "values": {"sites": {"Ba1": {"Vzz_1e21_V_per_m2": -1.58, "asymmetry": 0.29, "isotope": "137Ba", "quadrupole_coupling_size_MHz": 9.02, "highest_NQR_line_MHz": 4.57}, "Ba2": {"Vzz_1e21_V_per_m2": 2.73, "asymmetry": 0.24, "isotope": "137Ba", "quadrupole_coupling_size_MHz": 15.6, "highest_NQR_line_MHz": 7.87}, "Au": {"Vzz_1e21_V_per_m2": -7.42, "asymmetry": 0.68, "Vzz_axis": "along c", "isotope": "197Au", "quadrupole_coupling_size_MHz": 98.1, "highest_NQR_line_MHz": 52.7}, "In1": {"Vzz_1e21_V_per_m2": -9.98, "asymmetry": 0.5, "isotope": "115In", "quadrupole_coupling_size_MHz": 186, "highest_NQR_line_MHz": 30.4}, "In2": {"Vzz_1e21_V_per_m2": -8.44, "asymmetry": 0.85, "isotope": "115In", "quadrupole_coupling_size_MHz": 157, "highest_NQR_line_MHz": 24.6}, "In3": {"Vzz_1e21_V_per_m2": 2.47, "asymmetry": 0.49, "isotope": "115In", "quadrupole_coupling_size_MHz": 46.0, "highest_NQR_line_MHz": 7.52}}}, "ground_state": {"method": "r²SCAN", "program": "dft", "energy_above_hull_meV_per_atom": 84, "magnetic_order": "none"}, "notes_on_the_results": {"notes": ["By Löwdin's projections in the DFT code, Au's d orbitals hold 9.68 electrons, and dxy + dx²−y² − (dxz + dyz)/2 − dz² is +0.03, with z along the axis of Vzz. These counts move charge from anions to cations, so they compare only between sites with like neighbours, and to about 0.03 electron. A positive imbalance makes Vzz more positive, but uneven p orbitals, which aren't counted, often outweigh it.", "The gradient at Au is less sure than the known error says. Those of linear gold(I) were 11 to 38% too small, and those of square-planar gold(III) up to 1.9 mm/s off, most of all where the measured one is near zero.", "At Ba1, Ba2, In1, In2 and In3, a coarser mesh of k-points may change the gradient by up to a quarter, or by 0.04 × 10²¹ V/m² where it is small.", "Where the asymmetry is near 1, Vzz's sign and axis say little."]}, "run_times": {"this_property": ["r²SCAN single point with electric field gradients (14 atoms, 640 k-points): 1.7 min on 4 vCPUs (Intel Xeon).", "r²SCAN single point with electric field gradients on a coarser k-mesh as a check (14 atoms, 288 k-points): 79 s on 4 vCPUs (Intel Xeon).", "r²SCAN single point (14 atoms, 288 k-points): 39 s on 16 vCPUs (Intel Xeon).", "Together these used 22 vCPU-minutes."]}}